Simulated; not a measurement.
{"formula": "Ce2TaNbN6", "space_group": "P2_1/c", "property": "spin–orbit splittings at the band edges", "method": {"name": "r²SCAN with spin–orbit coupling", "program": "dft", "known_error": "In our tests on 11 semiconductors with no atom heavier than tellurium, r²SCAN's split-off energies were typically 5% under the measured ones (in Carrier and Wei, arXiv:cond-mat/0403409), while its gaps are usually too narrow, and its spin splittings have had only one test against measurement (Sakano et al., arXiv:1205.3005)."}, "notes": ["The bands, and so the gap, were made self-consistent with spin–orbit coupling, with no atom moved.", "The crystal has an inversion, which with time reversal keeps every level twofold, so no band's spins are split."], "caution": "The crystal's structure or ground state is in some doubt; see the notes after the results.", "values": {"r²SCAN_gap_without_the_coupling_eV": 0.44, "r²SCAN_gap_with_the_coupling_eV": 0.42, "valence_top_at": "Γ", "conduction_bottom_at": "Γ", "valence_spin_splitting_meV": 0, "valence_spin_splitting_coefficient_α_eV_Å": 0, "conduction_spin_splitting_meV": 0, "conduction_spin_splitting_coefficient_α_eV_Å": 0}, "structure": {"cell": {"a": 5.591, "b": 5.699, "c": 9.717, "beta": 125.11}, "sites": [["Ce", "4e", 0.2567, 0.0455, 0.7501], ["Ta", "2a", 0, 0, 0], ["Nb", "2d", 0.5, 0, 0.5], ["N", "4e", 0.1481, 0.0315, 0.2496], ["N", "4e", 0.2494, 0.6966, 0.0527], ["N", "4e", 0.3551, 0.1956, 0.0528]], "relaxed_in": "r²SCAN", "starting_structure": "a calculated one from the Alexandria database"}, "ground_state": {"method": "r²SCAN", "program": "dft", "energy_above_hull_meV_per_atom": 38, "magnetic_order": "none"}, "notes_on_the_results": {"notes": ["Without the coupling, neither edge is a threefold level that lies clear of the other bands, so no split-off energy is given.", "The remaining notes are on the crystal's structure and ground state.", "In r²SCAN, a gap as narrow as this crystal's is often half the real one, or less."]}, "run_times": {"this_property": ["r²SCAN+SOC single point with band energies (20 atoms, 75 k-points, with a search for the band edges over many further k-points): 22 s on 16 vCPUs (Intel Xeon)."]}}